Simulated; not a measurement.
{"material": "Pm-3m ErMg(110) on P-3m1 Co₂AlSi₂(11-20)", "family": "joints between two conductors", "design": {"substrate": "Co2AlSi2", "film": "ErMg", "fit": 1}, "method": "One abrupt interface between two stoichiometric slabs in vacuum, at 0 K, with the film strained to the substrate. Indices are on the axes of each space group's standard setting. Each crystal was relaxed beforehand in r²SCAN+rVV10 in VASP. The learned potential PET-MAD ranked its faces and endings, and with D3 chose the arrangement, and but for magnetic metals and some other magnets set the film's thinning and inner displacements and each slab's far face, which DFT holds as they are. r²SCAN+rVV10 in our DFT code (PAW, 480 eV, dipole correction) relaxed up to 6 Å on each side of the interface, and the same atoms of each slab alone, for up to three pairs of endings. The values are those of the pair with the highest work of separation less the cost of its two cuts, which is the potential's less what the bare slabs gain in DFT.", "check_against_measurements": {"summary": "The works were compared with published values for 30 pairs. The 6 pairs of solid elements, whose values rest on estimated surface energies, were 0.27 J/m² off (root mean square), but the 24 of a metal on a carbide, nitride or boride, mostly measured as liquid drops and then raised by 28% (the median by which the solid metals' calculated surface energies exceed their liquids' measured surface tensions), were 1.3 J/m² too high on average, and their differences hardly beat predicting none (1.15 against 1.26 J/m²). The work functions of 41 faces, nearly all of elements, were 0.31 eV off, and 0.11 eV too low on average. Works between other compounds, and the distance, are unchecked. About a fifth of the library was added after this comparison: most of its magnets, ordered alloys and semimetals, every crystal of over 24 atoms, and those with Pr, Nd or a noble gas.", "properties": {"work of separation": {"bar": "missed, with an error in a change of 1.18 J/m², against a bar of 0.45 and 1.44 for predicting no change", "least_change_taken_as_resolved": "1.45 J/m²"}, "contact potential": {"bar": "missed, with an error in a change of 0.41 eV, against a bar of 0.30 and 0.82 for predicting no change", "least_change_taken_as_resolved": "0.45 eV"}}}, "known_limit": "Where our DFT code holds a lanthanide's 4f shell in the core, it uses pslibrary's PAW files with an added f projector. That projector was set by agreement with VASP, so a repeat in VASP isn't wholly independent.", "warnings": ["The 4f electrons of Er are held in the core, as for a trivalent atom, by pslibrary's PAW files with an added f projector that was set by agreement with VASP.", "Nothing tests how far the two crystals would react in time, or whether this interface could be grown. Other faces, endings or oxygen contents can give very different values."], "substrate": {"formula": "Co2AlSi2", "space_group": "P-3m1", "lattice_lengths_A": [3.884, 3.884, 4.58], "face": "(11-20)", "cells_in_the_ending": 1, "outer_planes_before_relaxing": "Co₂AlSi₂, Co₂AlSi₂ at 1.9 Å", "on_the_relaxed_bare_face": "each element's outermost atom lies at a depth of 0.0 Å for Al, 0.2 Å for Co and 0.2 Å for Si", "bare_work_function_eV": 5.0}, "film": {"formula": "ErMg", "space_group": "Pm-3m", "lattice_lengths_A": [3.749, 3.749, 3.749], "face": "(110)", "cells_in_the_ending": 1, "outer_planes_before_relaxing": "ErMg, ErMg at 2.7 Å", "on_the_relaxed_bare_face": "each element's outermost atom lies at a depth of 0.0 Å for Mg and 0.3 Å for Er", "note": "The lattice lengths are the unstrained crystal's, and the bare levels the strained film's.", "bare_work_function_eV": 3.76}, "fit": "3 cells of ErMg(110) on 2 of Co₂AlSi₂(11-20), with [1-11] along [1-100], in 61.6 Å² and 90 atoms; the film is strained by +3.6% and −0.2% in the plane and −0.4% along its normal", "values": {"work_of_separation_J_per_m2": 2.99, "shortest_distance_across_A": 2.46, "contact_potential_eV": -1.24}, "standard_errors": {}, "definitions": {"work_of_separation_J_per_m2": "The energy to part the interface into two relaxed slabs, with the film still strained.", "shortest_distance_across_A": "The shortest distance between an atom of the substrate and one of the film.", "contact_potential_eV": "The film's work function less the substrate's, on the bare faces that join."}, "search": ["the learned potential PET-MAD, with D3's dispersion, relaxed 32 placings, and has a work of separation of 2.98 J/m² for this one", "Co₂AlSi₂ ends, before relaxing and in one cell of its face, in Co₂AlSi₂, Co₂AlSi₂ at 1.9 Å", "ErMg ends, before relaxing and in one cell of its face, in ErMg, ErMg at 2.7 Å", "the potential has no spin, and was given Y in place of Er"], "other_endings": [], "bonding": "shortest distance across 2.46 Å (Er–Co, the film's atom first); contacts within 1.17 times their covalent radii and 0.7 Å of both atoms' shortest: Er–Co 6.5 per nm² at 2.46–3.27 Å, Mg–Si 6.5 per nm² at 2.74–2.91 Å, Mg–Al 3.2 per nm² at 2.77–2.78 Å, Mg–Co 6.5 per nm² at 2.88–2.91 Å, Er–Al 3.2 per nm² at 3.08 Å, Er–Si 3.2 per nm² at 3.14 Å", "structure": {"cell_A": [[0.0, 6.727, 0.0], [-9.161, 0.0, 0.0], [0.0, 0.0, 36.0]], "symbols": "Co Co Al Si Si Co Co Al Si Si Co Co Al Si Si Co Co Al Si Si Co Co Al Si Si Co Co Al Si Si Co Co Al Si Si Co Co Al Si Si Co Co Al Si Si Co Co Al Si Si Co Co Al Si Si Co Co Al Si Si Er Mg Er Mg Er Mg Er Mg Er Mg Er Mg Er Mg Er Mg Er Mg Er Mg Er Mg Er Mg Er Mg Er Mg Er Mg", "substrate_atoms": 60, "positions_from_the_learned_potential_A": [[-0.7, 1.11, 6.72], [-3.88, 5.63, 6.72], [-4.57, 3.36, 6.52], [-2.96, 1.06, 6.73], [-1.61, 5.67, 6.73], [-0.75, 4.46, 8.62], [-3.83, 2.26, 8.62], [-4.58, 0.0, 8.63], [-3.0, 4.48, 8.56], [-1.58, 2.25, 8.55], [-0.74, 1.12, 10.56], [-3.84, 5.61, 10.56], [-4.58, 3.36, 10.55], [-2.99, 1.13, 10.53], [-1.59, 5.59, 10.53], [-0.74, 4.48, 12.5], [-3.84, 2.25, 12.5], [-4.59, 0.01, 12.48], [-2.99, 4.49, 12.49], [-1.59, 2.24, 12.49], [-0.72, 1.1, 14.43], [-3.86, 5.62, 14.43], [-4.68, 3.41, 14.41], [-2.98, 1.11, 14.4], [-1.6, 5.62, 14.4], [-0.74, 4.45, 16.2], [-3.84, 2.29, 16.2], [-4.48, 0.03, 16.44], [-2.97, 4.43, 16.27], [-1.6, 2.29, 16.27], [-5.28, 1.11, 6.72], [-8.46, 5.63, 6.72], [-9.15, 3.36, 6.52], [-7.55, 1.06, 6.73], [-6.19, 5.67, 6.73], [-5.33, 4.46, 8.62], [-8.41, 2.26, 8.62], [-0.0, 0.0, 8.63], [-7.58, 4.48, 8.56], [-6.16, 2.25, 8.55], [-5.32, 1.12, 10.56], [-8.42, 5.61, 10.56], [-0.0, 3.36, 10.55], [-7.57, 1.13, 10.53], [-6.17, 5.59, 10.53], [-5.33, 4.49, 12.48], [-8.42, 2.23, 12.48], [-9.15, 6.72, 12.48], [-7.56, 4.49, 12.47], [-6.18, 2.23, 12.47], [-5.35, 1.12, 14.43], [-8.4, 5.61, 14.43], [-9.06, 3.32, 14.41], [-7.58, 1.1, 14.46], [-6.16, 5.63, 14.46], [-5.3, 4.49, 16.52], [-8.44, 2.23, 16.51], [-0.1, 6.7, 16.44], [-7.57, 4.47, 16.31], [-6.17, 2.25, 16.32], [-6.87, 6.72, 29.3], [-6.87, 3.36, 29.48], [-8.4, 2.24, 26.8], [-5.35, 1.12, 26.7], [-6.87, 6.72, 24.07], [-6.87, 3.36, 24.07], [-8.39, 2.3, 21.46], [-5.42, 0.99, 21.31], [-6.87, 6.72, 18.37], [-6.88, 3.35, 18.71], [-3.81, 2.24, 29.3], [-3.81, 5.6, 29.48], [-5.34, 4.48, 26.8], [-2.29, 3.36, 26.7], [-3.82, 2.24, 24.07], [-3.82, 5.6, 24.07], [-5.36, 4.4, 21.46], [-2.28, 3.36, 21.36], [-3.85, 2.18, 18.71], [-3.89, 5.5, 18.84], [-0.76, 4.48, 29.3], [-0.76, 1.12, 29.48], [-2.29, 6.72, 26.8], [-8.4, 5.6, 26.7], [-0.76, 4.48, 24.07], [-0.76, 1.12, 24.07], [-2.29, 6.73, 21.43], [-8.32, 5.71, 21.31], [-0.74, 4.53, 18.7], [-0.68, 1.22, 18.83]], "relaxed_positions_A": [[-0.7, 1.11, 6.72], [-3.88, 5.63, 6.72], [-4.57, 3.36, 6.52], [-2.96, 1.06, 6.73], [-1.61, 5.67, 6.73], [-0.75, 4.46, 8.62], [-3.83, 2.26, 8.62], [-4.58, 0.0, 8.63], [-3.0, 4.48, 8.56], [-1.58, 2.25, 8.55], [-0.74, 1.12, 10.56], [-3.84, 5.61, 10.56], [-4.58, 3.36, 10.55], [-2.99, 1.13, 10.53], [-1.59, 5.59, 10.53], [-0.74, 4.48, 12.52], [-3.84, 2.25, 12.52], [-4.58, 0.01, 12.48], [-2.98, 4.49, 12.48], [-1.6, 2.24, 12.48], [-0.72, 1.1, 14.44], [-3.86, 5.63, 14.44], [-4.67, 3.42, 14.42], [-2.98, 1.11, 14.4], [-1.6, 5.62, 14.4], [-0.74, 4.43, 16.25], [-3.84, 2.29, 16.25], [-4.47, 0.03, 16.42], [-2.98, 4.44, 16.28], [-1.6, 2.29, 16.28], [-5.28, 1.11, 6.72], [-8.46, 5.63, 6.72], [-9.15, 3.36, 6.52], [-7.55, 1.06, 6.73], [-6.19, 5.67, 6.73], [-5.33, 4.46, 8.62], [-8.41, 2.26, 8.62], [-0.0, 0.0, 8.63], [-7.58, 4.48, 8.56], [-6.16, 2.25, 8.55], [-5.32, 1.12, 10.56], [-8.42, 5.61, 10.56], [-0.0, 3.36, 10.55], [-7.57, 1.13, 10.53], [-6.17, 5.59, 10.53], [-5.32, 4.5, 12.49], [-8.42, 2.23, 12.49], [-9.16, 6.72, 12.48], [-7.56, 4.49, 12.47], [-6.18, 2.24, 12.47], [-5.35, 1.13, 14.44], [-8.4, 5.59, 14.44], [-9.07, 3.31, 14.42], [-7.58, 1.09, 14.45], [-6.16, 5.63, 14.45], [-5.3, 4.5, 16.54], [-8.44, 2.22, 16.54], [-0.11, 6.7, 16.42], [-7.57, 4.46, 16.3], [-6.17, 2.27, 16.3], [-6.87, 6.72, 29.19], [-6.87, 3.36, 29.38], [-8.39, 2.24, 26.7], [-5.34, 1.12, 26.6], [-6.87, 6.72, 23.97], [-6.87, 3.36, 23.97], [-8.38, 2.3, 21.42], [-5.41, 1.01, 21.26], [-6.87, 6.72, 18.35], [-6.87, 3.36, 18.71], [-3.81, 2.24, 29.19], [-3.81, 5.6, 29.38], [-5.34, 4.48, 26.7], [-2.29, 3.36, 26.6], [-3.82, 2.24, 23.97], [-3.82, 5.6, 23.97], [-5.36, 4.41, 21.41], [-2.29, 3.36, 21.31], [-3.84, 2.19, 18.71], [-3.89, 5.51, 18.83], [-0.76, 4.48, 29.19], [-0.76, 1.12, 29.38], [-2.29, 6.72, 26.7], [-8.4, 5.6, 26.6], [-0.76, 4.48, 23.97], [-0.76, 1.12, 23.97], [-2.29, 6.72, 21.38], [-8.33, 5.7, 21.26], [-0.74, 4.53, 18.7], [-0.69, 1.21, 18.83]], "largest_force_eV_per_A": 0.015}, "run_times": ["structure search with the learned potential PET-MAD and D3 (90 atoms): 193 s on 16 vCPUs (AMD EPYC).", "r²SCAN+rVV10 relaxation of a slab in our DFT code, 3 runs (30 to 90 atoms): 36 to 228 s each on 16 vCPUs (AMD EPYC, Intel Xeon).", "r²SCAN+rVV10 single point of a slab in our DFT code, 3 runs (30 to 90 atoms): 48 to 191 s each on 16 vCPUs (AMD EPYC, Intel Xeon)."]}